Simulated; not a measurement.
{"formula": "Sc6MnAl2", "space_group": "P-62m", "property": "electric field gradients and quadrupole couplings", "method": {"name": "r²SCAN", "program": "dft", "known_error": "In our tests on 74 crystals, none a known magnet or with a U, 83 quadrupole couplings lay typically 10% from the measured ones, but small ones can be far off, and in four salts with nearly degenerate d orbitals Fe's Mössbauer splittings were mostly 1.6 to 3 times too large."}, "notes": ["The gradients are for atoms at rest. Vzz is the tensor's principal value of largest size. A coupling is the size of eQVzz/h, for the isotope's tabulated quadrupole moment Q (Stone, IAEA, INDC(NDS)-0833, 2021). A site's number counts its element's sites in the structure's order.", "The gradients are those of the magnetic state, whose order, uneven filling of the orbitals or slight distortion can give a site a gradient or an asymmetry that the structure's symmetry forbids. Where it makes a site's atoms differ, the largest is given. An NQR line leaves out the hyperfine field of that order, which would split it.", "The remaining notes are on the crystal's structure and ground state.", "r²SCAN can give a metal moments that are too large, or that the real one lacks, and can choose the wrong order."], "caution": "Some of these results are doubtful; see the notes after them.", "structure": {"cell": {"a": 8.118, "c": 3.419}, "sites": [["Sc", "3f", 0.385, 0, 0], ["Sc", "3g", 0.7307, 0, 0.5], ["Mn", "1a", 0, 0, 0], ["Al", "2d", "1/3", "2/3", 0.5]], "relaxed_in": "r²SCAN", "starting_structure": "a calculated one from the Alexandria database"}, "values": {"sites": {"Sc1": {"Vzz_1e21_V_per_m2": -2.0, "asymmetry": 0.29, "isotope": "45Sc", "quadrupole_coupling_size_MHz": 10.6, "highest_NQR_line_MHz": 2.26}, "Sc2": {"Vzz_1e21_V_per_m2": -0.51, "asymmetry": 0.47, "isotope": "45Sc", "quadrupole_coupling_size_MHz": 2.71, "highest_NQR_line_MHz": 0.567}, "Mn": {"Vzz_1e21_V_per_m2": 4.02, "asymmetry": 0.0, "isotope": "55Mn", "quadrupole_coupling_size_MHz": 32.1, "highest_NQR_line_MHz": 9.63}, "Al": {"Vzz_1e21_V_per_m2": 3.62, "asymmetry": 0.0, "Vzz_axis": "along c", "isotope": "27Al", "quadrupole_coupling_size_MHz": 12.8, "highest_NQR_line_MHz": 3.85}}}, "ground_state": {"method": "r²SCAN", "program": "dft", "energy_above_hull_meV_per_atom": 57, "magnetic_order": "ferromagnetic"}, "notes_on_the_results": {"notes": ["By Löwdin's projections, Al's p orbital along the axis of Vzz holds 0.75 electrons, and the two across it 1.05 each on average. These counts move charge from anions to cations, so they compare only between sites with like neighbours, and to about 0.03 electron. In our tests such counts followed large changes of a gradient, but not always those of about 10%.", "At Sc1, Sc2 and Mn, a coarser mesh of k-points may change the gradient by up to a quarter, or by 0.04 × 10²¹ V/m² where it is small."]}, "run_times": {"this_property": ["r²SCAN single point with electric field gradients, 2 runs (9 atoms, spin-polarised): 52 s (1,216 k-points) and 88 s (2,400 k-points) on 16 vCPUs (AMD EPYC).", "r²SCAN single point (9 atoms, 540 k-points, spin-polarised): 98 s on 4 vCPUs (AMD EPYC).", "Together these used 44 vCPU-minutes."]}}